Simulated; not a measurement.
{"formula": "HfPd3", "space_group": "P6_3/mmc", "property": "Raman spectrum", "method": {"name": "harmonic modes at Γ, from force constants by perturbation theory in r²SCAN", "program": "The DFT code, with our own scripts for the modes and their symmetries", "known_error": "In our tests on 8 metals, half of 23 measured Raman lines were met within 2.1%, but three were 13 to 15% off."}, "notes": ["The lines' areas aren't calculated.", "The k-points can move a metal's low modes far: in our tests a denser mesh raised one by half in one metal, and made a large imaginary one real in another.", "The values leave out spin–orbit coupling."], "caution": "Some of these results are doubtful; see the notes after them.", "values": {"lines_allowed_by_symmetry": 5, "strongest_line_cm-1": null, "strongest_line_percent_of_area": null, "strongest_line_efficiency_1e-9_per_cm_per_sr": null, "total_efficiency_1e-9_per_cm_per_sr": null, "lines": [{"frequency_cm-1": 79, "symmetry": "E2g", "kinetic_energy_and_motion": "Hf 56%, Pd 44%"}, {"frequency_cm-1": 116, "symmetry": "E2g", "kinetic_energy_and_motion": "Pd 62%, Hf 38%"}, {"frequency_cm-1": 153, "symmetry": "E1g", "kinetic_energy_and_motion": "Pd 100%"}, {"frequency_cm-1": 183, "symmetry": "E2g", "kinetic_energy_and_motion": "Pd 94%"}, {"frequency_cm-1": 213, "symmetry": "A1g", "kinetic_energy_and_motion": "Pd 100%"}], "optical_modes_by_where_symmetry_allows_them": {"Raman": "A1g + E1g + 3E2g", "infrared": "4A2u + 6E1u", "neither Raman nor infrared": "A1u + A2g + 2B1g + 2B1u + 4B2u + 5E2u"}}, "structure": {"cell": {"a": 5.62, "c": 9.228}, "sites": [["Hf", "2a", 0, 0, 0], ["Hf", "2c", "1/3", "2/3", 0.25], ["Pd", "6g", 0.5, 0, 0], ["Pd", "6h", 0.8309, 0.6618, 0.25]], "relaxed_in": "r²SCAN", "starting_structure": "a measured one from the Crystallography Open Database"}, "ground_state": {"method": "r²SCAN", "program": "dft", "energy_above_hull_meV_per_atom": 0, "magnetic_order": "none"}, "notes_on_the_results": {"notes": ["In r²SCAN the crystal has no gap, so any laser would be in resonance.", "A separate calculation of its harmonic spectrum, by frozen waves, found no imaginary mode at its own wavevectors."]}, "run_times": {"this_property": ["r²SCAN DFPT Γ-point phonons with their ground state (16 atoms, 486 k-points): 66 min on 16 vCPUs (AMD EPYC)."]}}